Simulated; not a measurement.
{"formula": "Y5Ru2O12", "space_group": "C2/m", "property": "vacancy", "of": {"defect": "O vacancy", "site": ["O", "4i", -0.0001, 0, 0.3069], "charge": 0}, "method": {"name": "r²SCAN supercell, relaxed in a fixed cell", "program": "dft", "known_error": "In 25 pure metals the vacancy's energy was 0.3 eV from the measured one on average and up to 1.1 eV off, and O's in twelve oxides 0.8 eV and up to 1.9; no alloy or metallic compound was checked, and of magnetic compounds only two oxides, whose O vacancies were 0.3 and 0.9 eV too high."}, "notes": ["It is in an antiferromagnetic supercell of 114 atoms that repeats every 11.3 Å.", "In the compound the chemical potential of O is at most its element's, and wherever it is lower, the vacancy costs less by as much.", "Only the neutral defect was calculated, though in a crystal with a gap a charged one may cost less.", "An element's sites are numbered in the order in which the structure lists them.", "The remaining notes are on the crystal's structure and ground state.", "r²SCAN can choose the wrong magnetic order, or give one to a crystal that really has none."], "caution": "The crystal's structure or ground state is in some doubt; see the notes after the results.", "values": {"formation_energy_with_its_atom_put_in_its_element_eV": 3.68, "the_same_with_no_atom_moved_eV": 4.06, "element_as": "O₂ molecules", "change_of_net_moment_muB": 0.0}, "structure": {"cell": {"a": 12.305, "b": 5.788, "c": 7.322, "beta": 107.5}, "sites": [["Y", "2a", 0, 0, 0], ["Y", "4i", 0.303, 0, 0.1401], ["Y", "4i", 0.3103, 0, 0.6714], ["Ru", "4h", 0, 0.2357, 0.5], ["O", "4i", -0.0001, 0, 0.3069], ["O", "4i", 0.4994, 0, 0.3182], ["O", "8j", 0.1534, 0.2509, 0.0746], ["O", "8j", 0.1637, 0.2581, 0.5825]], "relaxed_in": "r²SCAN", "starting_structure": "a calculated one from the Open Quantum Materials Database"}, "ground_state": {"method": "r²SCAN", "program": "dft", "energy_above_hull_meV_per_atom": 0, "magnetic_order": "antiferromagnetic"}, "notes_on_the_results": {"notes": ["Of the sites that DFT relaxed, the cheapest is O1.", "Relaxing moves the nearest atoms: 2 Ru by 0.09 Å inwards; 1 Y by 0.01 Å outwards.", "The crystal's gap in r²SCAN is 1.26 eV, and the vacancy leaves 1.0 electrons in it, about 0.5 eV above the valence band. Further filled levels lie up to about 0.2 eV above the valence band.", "A learned potential (PET-OMat) gave DFT its first guesses, and found no other low minimum by pushing the atoms around this vacancy. Also relaxed: O2, 0.12 eV higher (its largest move is Ru's 0.12 Å); O4, 0.42 eV higher (its largest move is Ru's 0.24 Å and its highest filled level lies about 1.1 eV above the valence band); another O4, 0.42 eV higher (its largest move is Ru's 0.25 Å and its highest filled level lies about 1.1 eV above the valence band); O3, 0.56 eV higher; another O3, 0.57 eV higher.", "The remaining notes are on the crystal's structure and ground state.", "Without a U, the gap in r²SCAN of a compound with moments on an open d shell can be several times too narrow.", "The ground state leaves out spin–orbit coupling, which is strong on Ru, and can change or remove the moments, and with them the order and any gap."]}, "run_times": {"this_property": ["The learned potential PET-OMat, relaxations of a supercell with a vacancy (113 atoms, 6 defect positions): 2.2 min on 16 vCPUs (AMD EPYC).", "r²SCAN relaxation in a fixed cell, 9 runs (4 k-points, spin-polarised): from 67 s (114 atoms, 5 steps) to 2.6 min (113 atoms, 9 steps) on 16 vCPUs (AMD EPYC), summing to 17 min.", "r²SCAN single point, 16 runs (spin-polarised): from 11 s (38 atoms, 12 k-points) to 2.3 min (113 atoms, 12 k-points) on 16 vCPUs (AMD EPYC), summing to 20 min.", "Together these used 10 vCPU-hours.", "Its runs, timed or not, include those on the perfect crystal, but not any shared ones behind its element's energy."]}}